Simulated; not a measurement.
{"material": "Pm-3m LaSn₃(100) on Fm-3m TiC(100)", "family": "joints between two conductors", "design": {"substrate": "TiC", "film": "LaSn3", "fit": 1}, "method": "One abrupt interface between two stoichiometric slabs in vacuum, at 0 K, with the film strained to the substrate. Each crystal was relaxed beforehand in r²SCAN+rVV10 in VASP. The learned potential PET-MAD ranked its faces and endings, and with D3 chose the arrangement, and but for a ferromagnet set the film's thinning and inner displacements and each slab's far face, which DFT holds as they are. r²SCAN+rVV10 in our DFT code (PAW, 480 eV, dipole correction) relaxed up to 6 Å on each side of the interface, and the same atoms of each slab alone, for up to three pairs of endings. The values are those of the pair with the highest work of separation less what its two cuts cost in the potential.", "check_against_measurements": {"summary": "The works were compared with published values for 30 pairs. The 6 pairs of solid elements, whose values rest on estimated surface energies, were 0.27 J/m² off (root mean square), but the 24 of a metal on a carbide, nitride or boride, mostly measured as liquid drops and then raised by 28% (the median by which the solid metals' calculated surface energies exceed their liquids' measured surface tensions), were 1.3 J/m² too high on average, and their differences hardly beat predicting none (1.15 against 1.26 J/m²). The work functions of 41 faces, nearly all of elements, were 0.31 eV off, and 0.11 eV too low on average. Works between other compounds, and the distance, are unchecked. About a fifth of the library was added after this comparison: most of its magnets, ordered alloys and semimetals, every crystal of over 24 atoms, and those with Pr, Nd or a noble gas.", "properties": {"work of separation": {"bar": "missed, with an error in a change of 1.18 J/m², against a bar of 0.45 and 1.44 for predicting no change", "least_change_taken_as_resolved": "1.45 J/m²"}, "contact potential": {"bar": "missed, with an error in a change of 0.41 eV, against a bar of 0.30 and 0.82 for predicting no change", "least_change_taken_as_resolved": "0.45 eV"}}}, "warnings": ["Nothing tests whether the two crystals would react, or whether this interface could be grown. Other faces, endings or oxygen contents can give very different values."], "caution": "Some of these results are doubtful; see the notes after them.", "substrate": {"formula": "TiC", "space_group": "Fm-3m", "lattice_lengths_A": [4.326, 4.326, 4.326], "face": "(100)", "cells_in_the_ending": 1, "outer_planes_before_relaxing": "TiC, TiC at 2.2 Å", "bare_work_function_eV": 4.58}, "film": {"formula": "LaSn3", "space_group": "Pm-3m", "lattice_lengths_A": [4.781, 4.781, 4.781], "face": "(100)", "cells_in_the_ending": 1, "outer_planes_before_relaxing": "Sn₂, LaSn at 2.4 Å", "bare_work_function_eV": 4.52}, "fit": "2 cells of LaSn₃(100) on 5 of TiC(100), with [01-1] along [01-3], in 46.8 Å² and 84 atoms; the film is strained by +1.2% and +1.2% in the plane and −1.1% along its normal", "values": {"work_of_separation_J_per_m2": 1.59, "shortest_distance_across_A": 2.28, "contact_potential_eV": -0.05}, "standard_errors": {"work_of_separation_J_per_m2": 0.01, "contact_potential_eV": 0.63, "shortest_distance_across_A": 0.07}, "definitions": {"work_of_separation_J_per_m2": "The energy to part the interface into two relaxed slabs, with the film still strained.", "shortest_distance_across_A": "The shortest distance between an atom of the substrate and one of the film.", "contact_potential_eV": "The film's work function less the substrate's, on the bare faces that join.", "standard_errors": "Rough allowances for tied endings, a field in a slab or charge in r²SCAN's bands. They aren't statistical, and leave out the method's own error."}, "search": ["the learned potential PET-MAD, with D3's dispersion, relaxed 32 placings of 2 pairs of endings, and has a work of separation of 1.85 J/m² for this one", "TiC ends, before relaxing and in one cell of its face, in TiC, TiC at 2.2 Å", "LaSn₃ ends, before relaxing and in one cell of its face, in Sn₂, LaSn at 2.4 Å"], "other_endings": ["in the same DFT with LaSn₃ ending in LaSn, Sn₂ at 2.4 Å, which ranks 0.04 J/m² behind: contact potential −1.30 eV and work of separation 1.56 J/m²", "another pair of endings ties with the first, in this ranking or in the potential's alone, so its values could have come first"], "bonding": "shortest distance across 2.28 Å (Sn–C, the film's atom first); contacts within 1.17 times their covalent radii and 0.7 Å of both atoms' shortest: Sn–C 8.5 per nm² at 2.28 Å", "structure": {"cell_A": [[3.059, 6.118, 0.0], [-6.118, 3.059, 0.0], [0.0, 0.0, 38.4]], "symbols": "Ti C Ti C Ti C Ti C Ti C Ti C Ti C Ti C Ti C Ti C Ti C Ti C Ti C Ti C Ti C Ti C Ti C Ti C Ti C Ti C Ti C Ti C Ti C Ti C Ti C Ti C Ti C Ti C Ti C Ti C La Sn Sn Sn La Sn Sn Sn La Sn Sn Sn La Sn Sn Sn La Sn Sn Sn La Sn Sn Sn", "substrate_atoms": 60, "positions_from_the_learned_potential_A": [[-1.53, 4.59, 6.91], [-3.06, 3.06, 6.81], [-3.06, 3.06, 9.0], [-1.53, 4.59, 8.98], [-1.53, 4.59, 11.14], [-3.06, 3.06, 11.13], [-3.06, 3.06, 13.29], [-1.53, 4.59, 13.31], [-1.53, 4.59, 15.44], [-3.07, 3.06, 15.47], [-3.05, 3.03, 17.52], [-1.54, 4.58, 17.63], [-1.53, 7.65, 6.91], [-3.06, 6.12, 6.81], [-3.06, 6.12, 9.0], [-1.53, 7.65, 8.98], [-1.53, 7.65, 11.14], [-3.06, 6.12, 11.13], [-3.06, 6.12, 13.29], [-1.53, 7.64, 13.31], [-1.53, 7.65, 15.44], [-3.06, 6.12, 15.49], [-3.06, 6.12, 17.55], [-1.52, 7.64, 17.63], [-4.59, 4.59, 6.91], [3.06, 6.12, 6.81], [-0.0, 0.0, 9.0], [-4.59, 4.59, 8.98], [-4.59, 4.59, 11.14], [3.06, 6.12, 11.13], [-6.11, 3.06, 13.29], [-4.59, 4.59, 13.31], [-4.59, 4.59, 15.44], [-6.11, 3.06, 15.47], [-0.01, 0.03, 17.52], [-4.6, 4.6, 17.63], [1.53, 4.59, 6.91], [-0.0, 3.06, 6.81], [-0.0, 3.06, 9.0], [1.53, 4.59, 8.98], [1.53, 4.59, 11.14], [-0.0, 3.06, 11.13], [0.0, 3.06, 13.29], [1.53, 4.59, 13.31], [1.53, 4.59, 15.44], [0.0, 3.06, 15.47], [-0.03, 3.05, 17.52], [1.54, 4.6, 17.63], [-1.53, 1.53, 6.91], [-0.0, 6.12, 6.81], [-0.0, 6.12, 9.0], [-1.53, 1.53, 8.98], [-1.53, 1.53, 11.14], [-0.0, 6.12, 11.13], [-0.0, 6.12, 13.29], [-1.53, 1.53, 13.3], [-1.53, 1.53, 15.43], [-0.0, 6.11, 15.47], [0.03, 6.13, 17.52], [-1.53, 1.53, 17.58], [-3.07, 6.12, 31.59], [-0.0, 4.59, 31.59], [-0.77, 6.89, 29.37], [-2.3, 3.82, 29.37], [-3.06, 6.11, 27.05], [-0.0, 4.59, 27.05], [-0.77, 6.88, 24.69], [-2.3, 3.82, 24.69], [-3.06, 6.11, 22.33], [0.0, 4.59, 22.64], [-1.28, 7.58, 19.86], [-1.59, 4.34, 19.86], [-1.54, 1.53, 31.59], [-4.59, 3.06, 31.59], [0.76, 2.3, 29.37], [2.29, 5.35, 29.37], [-1.53, 1.53, 27.05], [-4.59, 3.06, 27.05], [0.76, 2.29, 24.69], [2.29, 5.35, 24.69], [-1.53, 1.53, 22.19], [-4.59, 3.06, 22.65], [-4.83, 4.64, 19.87], [1.6, 4.83, 19.87]], "relaxed_positions_A": [[-1.53, 4.59, 6.91], [-3.06, 3.06, 6.81], [-3.06, 3.06, 9.0], [-1.53, 4.59, 8.98], [-1.53, 4.59, 11.14], [-3.06, 3.06, 11.13], [-3.06, 3.06, 13.28], [-1.53, 4.59, 13.31], [-1.53, 4.59, 15.42], [-3.07, 3.06, 15.48], [-3.05, 3.02, 17.52], [-1.54, 4.57, 17.68], [-1.53, 7.65, 6.91], [-3.06, 6.12, 6.81], [-3.06, 6.12, 9.0], [-1.53, 7.65, 8.98], [-1.53, 7.65, 11.14], [-3.06, 6.12, 11.13], [-3.06, 6.12, 13.29], [-1.53, 7.65, 13.31], [-1.53, 7.64, 15.42], [-3.06, 6.12, 15.51], [-3.06, 6.12, 17.58], [-1.51, 7.64, 17.68], [-4.59, 4.59, 6.91], [3.06, 6.12, 6.81], [-0.0, 0.0, 9.0], [-4.59, 4.59, 8.98], [-4.59, 4.59, 11.14], [3.06, 6.12, 11.13], [-6.12, 3.06, 13.28], [-4.59, 4.59, 13.31], [-4.59, 4.59, 15.42], [-6.11, 3.06, 15.48], [-0.01, 0.04, 17.52], [-4.61, 4.6, 17.68], [1.53, 4.59, 6.91], [-0.0, 3.06, 6.81], [-0.0, 3.06, 9.0], [1.53, 4.59, 8.98], [1.53, 4.59, 11.14], [-0.0, 3.06, 11.13], [-0.0, 3.06, 13.28], [1.53, 4.59, 13.31], [1.53, 4.59, 15.42], [0.0, 3.07, 15.48], [-0.04, 3.05, 17.52], [1.54, 4.61, 17.68], [-1.53, 1.53, 6.91], [-0.0, 6.12, 6.81], [-0.0, 6.12, 9.0], [-1.53, 1.53, 8.98], [-1.53, 1.53, 11.14], [-0.0, 6.12, 11.13], [-0.0, 6.12, 13.28], [-1.53, 1.53, 13.3], [-1.53, 1.53, 15.41], [-0.0, 6.11, 15.48], [0.04, 6.13, 17.52], [-1.53, 1.53, 17.58], [-3.07, 6.12, 31.73], [-0.0, 4.59, 31.73], [-0.77, 6.89, 29.51], [-2.3, 3.83, 29.5], [-3.06, 6.12, 27.19], [-0.0, 4.59, 27.19], [-0.77, 6.88, 24.83], [-2.3, 3.82, 24.83], [-3.06, 6.12, 22.45], [-0.0, 4.59, 22.67], [-1.13, 7.48, 19.92], [-1.7, 4.18, 19.92], [-1.54, 1.53, 31.73], [-4.59, 3.06, 31.73], [0.76, 2.3, 29.51], [2.29, 5.36, 29.5], [-1.53, 1.53, 27.19], [-4.59, 3.06, 27.19], [0.76, 2.29, 24.83], [2.29, 5.35, 24.83], [-1.53, 1.53, 22.5], [-4.59, 3.06, 22.67], [-4.99, 4.75, 19.92], [1.7, 4.99, 19.92]], "largest_force_eV_per_A": 0.029}, "notes_on_the_results": {"known_limit": "Where a line on other endings gives only their values, their warnings weren't printed. Such an ending may have a field, charge in its bands, next to no gap or rearranged atoms, as about half of those in a test of junctions did. "}, "run_times": ["structure search with the learned potential PET-MAD and D3 (84 atoms): 116 s on 16 vCPUs (AMD EPYC).", "r²SCAN+rVV10 relaxation of a slab in our DFT code, 5 runs (24 to 84 atoms): 23 to 183 s each on 16 vCPUs (AMD EPYC, Intel Xeon).", "r²SCAN+rVV10 single point of a slab in our DFT code, 5 runs (24 to 84 atoms): 38 to 156 s each on 16 vCPUs (AMD EPYC, Intel Xeon)."]}